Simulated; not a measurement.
{"formula": "Zr2Co3Si", "space_group": "P6_3/mmc", "property": "optical response and colour of a metal", "method": {"name": "r²SCAN", "program": "dft", "known_error": "In our tests on 21 metals, its reflectance near 633 nm missed the measured one by 4 percentage points in the median, but by 19 to 28 in copper, TiN and AuAl₂, and in an earlier test by 38 in VN."}, "notes": ["The spectrum is that of independent particles, without local fields or spin–orbit coupling. The free electrons' damping isn't calculated, but taken as 0.1 eV. The transitions between bands are smeared by 0.1 eV, and their lifetimes, which would smooth peaks and dips, are left out.", "A reflectance is a flat surface's at normal incidence, and the colour is that of its mirror reflection in daylight. They and ε are means over polarisations. The film is free-standing and has that mean ε, and the sunlight is AM1.5G. The sphere is far smaller than the wavelength, and a value for a range is a mean over photon energy. The dip is the lowest clear local minimum from 390 to 750 nm, and its place is only rough.", "The lowest plasmon is taken as the first energy at which ε₁ rises through zero with an ε₂ under 2, or under 5 if that zero is sharp. The strongest peak of energy loss can lie far higher. Over 8 eV ε₁ often grazes zero, so the plasmon can be many eV wide, and another zero could have counted. Its energy hasn't been tested against measurement.", "The remaining notes are on the crystal's structure and ground state.", "r²SCAN puts the magnetic metals Cr, Fe and Co too low in energy beside many of their compounds, so one that has been made can seem unstable, most of all where that element is among its competing phases."], "values": {"unscreened_plasma_energy_of_free_electrons_eV": 3.16, "least_unscreened_plasma_energy_over_polarisations_eV": 2.59, "polarisation_of_plasmon_and_onset": "along c", "lowest_plasmon_eV": 18.67, "interband_onset_eV": null, "reflectance_percent": {"450 nm": 60, "550 nm": 55, "633 nm": 59, "650 nm": 60}, "permittivity_at_633_nm": {"ε1": -3.1, "ε2": 24}, "dip_in_reflectance": {"wavelength_nm": 520, "reflectance_percent": 54}, "interband_ε2": {"0.5 eV": 64, "0.75 eV": 53, "1 eV": 53, "1.25 eV": 43, "1.5 eV": 39, "2 eV": 24, "3 eV": 17, "5 eV": 8.7}, "plasmonic_quality_−ε1/ε2_at_633_nm": 0.13, "colour_CIELAB": {"L*": 80, "a*": 4, "b*": -3, "C*": 5}, "sunlight_absorbed_by_an_opaque_piece_percent": 38, "daylight_through_a_10_nm_film_percent": 19, "width_of_hyperbolic_range_eV": 0.0, "absorption_of_a_small_sphere_in_water_um2_per_um3": {"400 to 700 nm": 12, "700 to 1350 nm": 3.5}, "mean_interband_ε2_from_800_to_2500_nm": 49}, "structure": {"cell": {"a": 5, "c": 7.549}, "sites": [["Zr", "4f", "1/3", "2/3", 0.0608], ["Co", "6h", 0.8317, 0.6634, 0.25], ["Si", "2a", 0, 0, 0]], "relaxed_in": "r²SCAN", "starting_structure": "a calculated one from the Open Quantum Materials Database"}, "ground_state": {"method": "r²SCAN", "program": "dft", "energy_above_hull_meV_per_atom": 48, "magnetic_order": "none"}, "notes_on_the_results": {"notes": ["The free electrons' plasma energy is 3.16 eV (2.6 across c and 4.1 along c). The plasmon is given for light polarised along c, where the crystal conducts best. That polarisation's ε₁ first rises through zero at 1.94 eV, but with an ε₂ of 22 that is too damped to count as a plasmon. The lowest zero that is sharp, or has little loss, is the plasmon at 18.67 eV.", "For light polarised along c, the ε₂ of the transitions between bands is already over 1 at 0.3 eV, the lowest energy that is looked at, so no onset is given. A clear window, in which it stays under 1 just above the plasmon, is looked for only where the plasmon lies under 5 eV.", "At 633 nm, by axis, ε is −5.2 + 26i across c and 1.0 + 21i along c. Depending on the polarisation, it reflects 62% across c and 54% along c, a contrast of 7 points by the unrounded values.", "The absorption of a small sphere of it in water has no strong, clear peak between 0.5 and 5 eV, but rises to 61 μm² per μm³ by 5 eV. The sphere's plasmon needs ε₁ near −3.5 and a small ε₂.", "From 0.46 eV to 1.45 eV, ε₁ is negative for one polarisation and positive for another, and that is the widest of several such stretches. But to count as hyperbolic it has to be larger in size than ε₂ in both, and no such range is 0.05 eV wide. Within that stretch it comes nearest at 1.00 eV, where ε is 16 + 55i across c and −14 + 54i along c."]}, "run_times": {"this_property": ["r²SCAN single point with independent-particle optics (12 atoms, 486 k-points, 184 bands, k·p interpolation between the k-points): 2.3 min on 4 vCPUs (AMD EPYC)."]}}